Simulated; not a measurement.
{"material": "amorphous Si₇₇N₁₈B₅ at 2.387 g/cm³", "nominal_atomic_percent": {"B": 5.0, "N": 18.0, "Si": 77.0}, "how_its_cells_were_made": "Learned potentials (NEPs) cooled 6 melts of about 100 atoms (starting temperature 2900 to 3400 K) at 6.4 to 7.5 K/ps, at the stated density. Of several coolings of each, the amorphous one of lowest energy was annealed by the learned potential PET-MAD. The amorphous ones were 6 from NEP89. VASP, in r²SCAN+rVV10 without spin, then relaxed each glass's atoms at 0 K. Springs hindered gas molecules from forming while it was hot. The density is an input. So fast a quench leaves far more dangling bonds than a real film has, and the composition may really crystallise or unmix.", "cell": "Number 1 of 6. One cell's values scatter about the glass's.", "atoms_in_the_cell": {"B": 5, "N": 17, "Si": 75}, "structure": {"method": "A learned potential's quench, last relaxed in r²SCAN+rVV10 by our DFT code.", "cubic_cell_side_angstrom": 11.861, "positions_angstrom": {"B": [[2.16, 6.08, 10.31], [2.4, 1.77, 8.47], [3.78, 5.03, 5.93], [4.51, 3.85, 0.46], [2.02, 11.23, 8.93]], "N": [[2.28, 4.73, 9.79], [4.08, 8.25, 7.23], [2.22, 9.82, 8.72], [0.72, 3.49, 11.76], [2.7, 2.94, 7.68], [10.44, 6.82, 6.85], [2.48, 0.38, 8.01], [0.54, 4.94, 7.5], [3.99, 9.21, 11.02], [11.35, 10.3, 3.32], [3.37, 3.07, 0.12], [5.27, 6.24, 8.95], [2.65, 7.19, 9.51], [9.81, 9.48, 5.52], [5.42, 4.3, 11.29], [1.94, 1.94, 9.83], [3.16, 5.6, 7.21]], "Si": [[9.69, 8.39, 6.88], [7.82, 3.9, 9.33], [6.79, 7.71, 0.66], [5.39, 11.52, 6.16], [3.79, 6.83, 8.2], [5.63, 5.74, 5.57], [10.25, 8.76, 10.64], [1.22, 0.45, 10.48], [11.08, 3.52, 10.77], [2.93, 1.89, 1.41], [0.72, 9.95, 2.06], [10.09, 4.79, 0.75], [3.95, 10.32, 0.55], [8.31, 8.92, 1.97], [0.53, 5.22, 4.04], [10.48, 9.8, 8.6], [5.42, 0.26, 0.15], [7.91, 5.02, 6.05], [5.74, 4.76, 9.67], [2.5, 8.84, 10.16], [9.35, 3.59, 2.64], [11.06, 4.03, 8.24], [5.16, 7.23, 2.14], [4.74, 3.97, 2.57], [0.12, 6.19, 6.27], [5.36, 8.04, 5.97], [2.84, 1.31, 4.82], [5.41, 9.89, 4.47], [9.48, 1.1, 5.22], [9.52, 0.53, 0.45], [8.19, 5.86, 0.05], [1.17, 8.24, 5.58], [7.39, 10.53, 3.43], [4.48, 1.71, 3.13], [7.93, 2.12, 1.44], [8.94, 10.18, 0.14], [0.53, 1.53, 5.0], [2.95, 5.11, 3.92], [6.23, 5.59, 3.36], [11.58, 6.14, 1.92], [10.99, 1.87, 6.91], [10.8, 1.17, 10.52], [10.32, 0.24, 8.48], [7.17, 10.56, 7.21], [2.13, 4.53, 8.04], [2.0, 11.68, 0.77], [11.5, 3.17, 3.51], [3.15, 11.57, 6.52], [9.4, 5.64, 7.84], [6.58, 7.48, 9.16], [7.03, 10.86, 10.85], [11.02, 8.97, 4.41], [4.14, 9.27, 2.69], [11.51, 0.77, 1.55], [6.38, 0.53, 2.27], [8.78, 6.8, 9.86], [11.08, 0.15, 3.69], [7.95, 11.85, 8.9], [8.56, 5.53, 3.77], [2.69, 9.34, 7.07], [2.91, 6.69, 2.14], [2.05, 8.48, 3.36], [7.23, 2.04, 8.08], [5.74, 8.91, 10.74], [1.41, 6.65, 0.34], [7.16, 3.76, 11.61], [5.73, 1.92, 6.26], [0.78, 2.75, 1.5], [2.14, 3.33, 10.81], [7.83, 2.67, 5.81], [7.35, 8.29, 7.18], [0.62, 8.81, 11.7], [8.64, 10.79, 5.41], [9.9, 7.42, 2.98], [3.65, 3.0, 6.2]]}}, "density": {"method": "It's an input.", "g_per_cm3": 2.39}, "pressure": {"method": "The static pressure at that density, in r²SCAN+rVV10 by our DFT code.", "known_error": "It was within 1.5 GPa of VASP's in 19 films. It depends on the quench, and isn't a prediction of a deposited film's stress.", "gpa": -0.2}, "thermal_conductivity": {"method": "Calculated by the harmonic theory of Allen and Feldman, in r²SCAN+rVV10 without spin, by our plane-wave PAW DFT code. That relaxed the cell's atoms again at its volume, to 0.003 eV/Å, and found its force constants by perturbation theory, at 500 eV and the k-point (¼, ¼, ¼). They were interpolated to 4×4×4 wavevectors. The long-ranged forces of the Born charges are left out in this cell, where the filled and empty levels at that k-point, which may be a defect's, lie within 0.5 eV, and the levels there are smeared by 0.05 eV. A mode's diffusivity sums its couplings to the others by the heat flux, and we gave that sum's delta function a Gaussian's standard deviation of 1.3 meV, which is four spacings of the lower half of the modes. The modes have Bose–Einstein statistics, and the structure is frozen at every temperature. Anharmonicity, the long free paths of sound waves, any electrons' heat and a film's interfaces are left out.", "known_error": "It failed its check, and can read far too low. For 17 films of silicon nitride, silicon and carbon at room temperature, it gave a median 0.7 of the measured value, and 0.4 to 1.0 for eight in ten. It told them apart no better than one constant does. Hydrogenated silicon came out at a third of the measured value, and a bulk diamond-like carbon at under a tenth. Three carbon films read 0.8 to 1.5 at room temperature, and 0.4 to 0.9 at 100 K.", "cautions": ["Some of these results are doubtful; see the notes after them."], "at_300_k_w_per_m_k": 0.772, "along_x_y_and_z_at_300_k_w_per_m_k": [0.723, 0.847, 0.746], "by_temperature_w_per_m_k": {"100 K": 0.428, "150 K": 0.584, "200 K": 0.678, "250 K": 0.735, "300 K": 0.772, "400 K": 0.814, "500 K": 0.836, "600 K": 0.849}, "notes_on_the_results": {"cautions": ["In this cell, halving or doubling the Gaussian changes the value at 100 K by 14%."]}}, "run_times": ["r²SCAN+rVV10 relaxation, perturbation theory and Allen–Feldman sums in our DFT code (97 atoms): 581 s on 16 vCPUs (AMD EPYC)."]}